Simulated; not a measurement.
{"formula": "ScSe0.733As0.267", "space_group": "Fm-3m", "property": "random alloy", "of": {"alloy": "ScSe1-xAsx", "x": 0.267}, "method": {"name": "r²SCAN on a special quasirandom cell of 60 atoms, at 0 K and without the entropy of mixing", "program": "The DFT code, and icet 4.0 for the arrangement", "known_error": "We have no test on such alloys, and in our tests on eight alloys of two metals, the mixing energy missed the measured or fitted one by 17 meV per atom on average, and by 48 in Cu–Au."}, "notes": ["Neither end member was found to have moments, and the cell was calculated without spin.", "The distances are means over each shared site's 6 nearest atoms.", "The formation energy is relative to hcp Sc (ferromagnetic in r²SCAN, unlike the real metal; the moments lower that metal by about 40 meV per Sc atom), black As (not its usual form) and trigonal Se."], "structure": {"cell": {"a": 5.467}, "sites": [["Sc", "4a", 0, 0, 0], [{"Se": 0.733, "As": 0.267}, "4b", 0.5, 0.5, 0.5]], "relaxed_in": "r²SCAN", "starting_structure": "one between the relaxed ScSe and ScAs, both begun in the structure of ScSe, which is a measured one from the Crystallography Open Database"}, "values": {"mixing_energy_meV_per_atom": -38.0, "interaction_parameter_eV_per_shared_site": -0.389, "formation_energy_eV_per_atom": -1.784, "density_g_per_cm3": 4.99, "volume_Å3_per_atom": 20.43, "volume_above_vegards_law_percent": 0.2, "mean_nearest_neighbour_distances_Å": {"Sc–Se": 2.75, "Sc–As": 2.68}}, "ground_state": {"method": "r²SCAN", "program": "dft", "energy_above_hull_meV_per_atom": 15}, "notes_on_the_results": {"notes": ["Among measured and predicted phases the hull is of Sc2AsSe (P6_3/mmc) and ScSe (P6_3/mmc), and lies 53 meV per atom below the end members in this structure, from which the mixing energy is taken.", "The mixing energy takes the end members on the cell's own k-points, and would be −37.9 meV per atom with them on their usual meshes. In our tests on small cells of metals, the k-points left errors of up to 4 meV per atom in the mixing energy.", "The structure is the supercell's average, in ScSe's symmetry, and the atoms lie up to 0.11 Å from its sites. A learned potential took the relaxation's first steps, and DFT finished it.", "The ScSe on the hull lies 33 meV per atom below a measured form, which is in space group Fm-3m (COD 1537916)."]}, "run_times": {"this_property": ["r²SCAN single point, 8 runs: from 3 s (2 atoms, 6×6×6 k-mesh, spin-polarised) to 6 s (4 atoms, 864 k-points, spin-polarised, light settings) on 4 vCPUs (AMD EPYC), summing to 36 s.", "r²SCAN relaxation, 2 runs (2 atoms): 5 s (13×13×13 k-mesh, 4 steps) and 6 s (17×17×17 k-mesh, 2 steps) on 4 vCPUs (AMD EPYC).", "r²SCAN single point with band energies (2 atoms, 10×10×10 k-mesh, bands at 177 k-points): 4 s on 4 vCPUs (AMD EPYC).", "The learned potential PET-MAD, first guess at the structure, which DFT may not use (2 atoms): 8 s on 4 vCPUs (Intel Xeon).", "r²SCAN single point, 6 runs (2 atoms): from 4 s (6×6×6 k-mesh, spin-polarised) to 17 s (2,880 k-points) on 4 vCPUs (Intel Xeon), summing to 54 s.", "r²SCAN single point (60 atoms, 96 k-points): 3.3 min on 16 vCPUs (Intel Xeon).", "r²SCAN relaxation, 2 runs (2 atoms, 4 steps): 7 s (13×13×13 k-mesh) and 10 s (17×17×17 k-mesh) on 4 vCPUs (Intel Xeon).", "r²SCAN relaxation (60 atoms, 36 k-points, 4 steps): 3.5 min on 16 vCPUs (Intel Xeon).", "r²SCAN single point with band energies (2 atoms, 10×10×10 k-mesh, bands at 177 k-points): 6 s on 4 vCPUs (AMD EPYC).", "The learned potential PET-MAD, relaxations of the shaken end members, with the choice of their supercell (60 atoms): 23 s on 4 vCPUs (AMD EPYC).", "icet and the learned potential PET-MAD, search for a special quasirandom structure, and its relaxation to start DFT from (60 atoms): 26 s on 4 vCPUs (AMD EPYC).", "Together these used 2.0 vCPU-hours.", "Its runs, timed or not, include those on its pure end members."]}}